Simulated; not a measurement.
{"formula": "Ba2Ca3Bi4", "space_group": "P2_1/c", "property": "orbital make-up of the electronic states", "method": {"name": "r²SCAN+rVV10, with Löwdin's projections of the states", "program": "our DFT code", "known_error": "In our tests on 61 crystals, our DFT code and VASP agreed within 0.05 eV on a centre and 1 point on a share nine times in ten, but another choice of orbitals often changes a share by 10 to 60% of itself, and typically moves a centre by 0.1 eV, or by 0.3 for an early metal's d and 0.7 for a metal's p."}, "notes": ["Our DFT code projects the states on free atoms' orbitals, made orthogonal by Löwdin's method, and our own script averages over energy, so counts and shares are approximate.", "A shell's centre is the mean energy of the middle 80% of its filled states, over all its element's atoms, and its marks are the means around their 10% and 90% points. Its count includes its share of the bonds, so a formally empty shell has one too.", "Energies are from the valence-band top, and states are counted down to −17 eV. A shell may have gaps between its marks, so its centre is a mean and needn't be a level. Weight in a distant band can pull a mark far out, and the centre too.", "The shares of the highest filled and the lowest empty state are means over any states that are degenerate with them. Those within 0.3 eV can differ, since a flatter band nearby can outweigh that state.", "The rest of the states lies in shells that aren't named, such as most elements' outer s, or in no orbital, as between the atoms. Most metals' empty p shells aren't projected on, so their neighbours' counts and shares take in part of that weight.", "The empty d shells of Ba and Ca are projected on for the shares, and not for the counts.", "The d shells of Ba and Ca are wide enough to take in part of the neighbours' states, so their weight in the filled states can be too high.", "These states are calculated without spin–orbit coupling, which would split Ba 5p and Bi 6p, and could mix or swap the make-up of the band edges.", "The remaining notes are on the crystal's structure and ground state.", "The ground state's two gaps alone don't show whether spin–orbit coupling has inverted the bands.", "Without spin–orbit coupling, the gap in r²SCAN+rVV10 of a compound of Pb, Bi or Po can be far wider than the real one, as it is in PbTe and Bi₂Te₃.", "With spin–orbit coupling a gap in r²SCAN+rVV10 is usually too narrow, unless the bands are inverted, so it needn't be nearer the real one than the gap without."], "structure": {"cell": {"a": 8.363, "b": 9.279, "c": 8.704, "beta": 108.44}, "sites": [["Ba", "4e", 0.305, 0.1789, 0.445], ["Ca", "2a", 0, 0, 0], ["Ca", "4e", 0.2331, 0.64, 0.2166], ["Bi", "4e", 0.0165, 0.6469, 0.8401], ["Bi", "4e", 0.4138, 0.5404, 0.6326]], "relaxed_in": "r²SCAN+rVV10", "starting_structure": "a calculated one from the Alexandria database"}, "values": {"filled_shells": {"Ba 5p": {"electrons_per_atom": 6.0, "centre_eV": -13.95, "lower_mark_eV": -14.1, "upper_mark_eV": -13.7}, "Bi 6s": {"electrons_per_atom": 1.8, "centre_eV": -10.23, "lower_mark_eV": -11.2, "upper_mark_eV": -9.4}, "Bi 6p": {"electrons_per_atom": 4.6, "centre_eV": -1.71, "lower_mark_eV": -3.1, "upper_mark_eV": -0.6}}, "shares_within_0.3_eV_of_the_valence_band_top_percent": {"Bi 6p": 67, "Ca 3d": 18, "Ba 5d": 11, "Bi 6s": 1, "the rest": 4}, "shares_within_0.3_eV_of_the_conduction_band_bottom_percent": {"Bi 6p": 50, "Ba 5d": 22, "Ca 3d": 15, "Bi 6s": 4, "the rest": 9}, "shares_of_the_highest_filled_state_percent": {"Bi 6p": 68, "Ca 3d": 19, "Ba 5d": 10, "the rest": 2}, "shares_of_the_lowest_empty_state_percent": {"Bi 6p": 43, "Ca 3d": 14, "Ba 5d": 13, "Bi 6s": 10, "the rest": 21}}, "ground_state": {"method": "r²SCAN+rVV10", "program": "our DFT code", "energy_above_hull_meV_per_atom": 0, "magnetic_order": "none"}, "notes_on_the_results": {"notes": ["The highest energy at which Ba 5p holds most of the states is −13.80 eV, and the next band begins 2.45 eV above that."]}, "run_times": {"this_property": ["Our DFT code, r²SCAN+rVV10 single point with density of states, 2 runs (18 atoms, 4×4×4 k-mesh, 294-point k-mesh for the density of states): 76 to 83 s each on 16 vCPUs (AMD EPYC).", "Of these, the runs added for the analysis of the shells (methods run: r²SCAN+rVV10) used 20 vCPU-minutes.", "Of these, the runs added for the analysis of the band edges (methods run: r²SCAN+rVV10) used 22 vCPU-minutes.", "A calculation may also rest on runs that weren't added for it."]}}